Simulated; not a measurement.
{"formula": "Sc2NiIr", "space_group": "Fm-3m", "property": "Bader charges", "method": {"name": "r²SCAN, with Bader's analysis of the density", "program": "our DFT code", "known_error": "In our tests on over 100 crystals, our DFT code's and VASP's mean charges of an element differed by 0.01 e in the median, and by about 0.3 e at most, in perchlorates, where our DFT code's match a calculation with all the electrons."}, "notes": ["A Bader charge is not an oxidation state: in a salt it's usually smaller, and in an alloy it also counts how the atoms share the space.", "Our own script averages the atoms' charges, and gives any maximum of the density on a bond between two like atoms of a non-metal or metalloid to those atoms.", "Electrons between the atoms, as in an electride, count as an atom's unless the density has a maximum there.", "The values leave out spin–orbit coupling."], "structure": {"cell": {"a": 6.371}, "sites": [["Sc", "8c", 0.25, 0.25, 0.25], ["Ni", "4a", 0, 0, 0], ["Ir", "4b", 0.5, 0.5, 0.5]], "relaxed_in": "r²SCAN", "starting_structure": "a calculated one from the Materials Project"}, "values": {"mean_charges_e": {"Sc": 1.57, "Ni": -0.91, "Ir": -2.22}, "mean_basin_volumes_Å3": {"Sc": 10.1, "Ni": 17.5, "Ir": 27.0}}, "ground_state": {"method": "r²SCAN", "program": "our DFT code", "energy_above_hull_meV_per_atom": 0, "magnetic_order": "none"}, "run_times": {"this_property": ["Our DFT code, r²SCAN single point with Bader charges (4 atoms, 15×15×15 k-mesh): 9 s on 4 vCPUs (AMD EPYC)."]}}